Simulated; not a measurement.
{"material": "amorphous Hf₅₉Al₄₁ oxynitride with 46% N", "nominal_atomic_percent": {"Al": 16.67, "Hf": 23.99, "N": 27.3, "O": 32.04}, "how_its_cells_were_made": "The learned potential PET-MAD-S 1.6 cooled 6 melts of about 98 atoms (starting temperature 4300 to 4500 K) at 95 to 99 K/ps, with its pressure corrected to DFT's, to 45% of their starting temperature, and then to 300 K in a few ps. VASP, in r²SCAN+rVV10 without spin, then relaxed each glass's atoms and volume at 0 K. Springs kept the hot anions from pairing. So fast a quench leaves more disorder than a real glass has, and the composition may really crystallise or unmix.", "cell": "Number 3 of 6. One cell's values scatter about the glass's.", "atoms_in_the_cell": {"Al": 17, "Hf": 23, "N": 27, "O": 31}, "structure": {"method": "A learned potential's quench, last relaxed in r²SCAN+rVV10 by our DFT code.", "cubic_cell_side_angstrom": 10.661, "positions_angstrom": {"Al": [[4.06, 5.07, 3.39], [6.54, 3.87, 2.89], [9.53, 6.96, 2.27], [1.92, 10.58, 6.16], [8.36, 4.81, 0.52], [9.66, 4.47, 8.51], [5.5, 9.02, 9.35], [5.06, 0.8, 7.38], [4.24, 6.48, 6.4], [9.51, 9.64, 6.67], [8.6, 6.82, 5.52], [1.88, 5.59, 8.32], [1.7, 7.97, 6.2], [6.61, 8.09, 6.99], [0.71, 5.14, 5.65], [0.49, 10.15, 8.63], [8.74, 1.99, 1.7]], "Hf": [[4.75, 8.49, 3.95], [6.03, 0.35, 1.98], [8.09, 0.31, 10.01], [9.07, 1.9, 7.25], [6.91, 7.99, 1.1], [3.16, 0.73, 10.39], [5.54, 5.7, 9.48], [2.29, 10.07, 3.15], [0.41, 2.44, 10.23], [8.62, 9.47, 3.6], [1.8, 2.46, 7.47], [1.61, 6.7, 3.03], [10.55, 1.17, 4.44], [1.8, 3.1, 2.93], [10.65, 9.78, 1.12], [7.3, 1.79, 4.71], [4.11, 1.6, 4.65], [6.61, 4.39, 6.48], [0.02, 7.02, 10.28], [9.32, 4.16, 3.84], [5.92, 2.57, 10.09], [3.2, 7.97, 0.44], [2.79, 4.49, 0.28]], "N": [[8.75, 0.05, 5.37], [9.83, 1.02, 0.42], [5.08, 7.29, 0.24], [2.0, 2.6, 0.89], [7.25, 3.95, 4.57], [0.03, 8.93, 9.88], [8.8, 7.49, 3.86], [8.17, 3.79, 2.03], [6.44, 8.94, 2.87], [5.95, 1.91, 6.16], [4.62, 4.13, 10.44], [0.51, 7.66, 1.57], [2.07, 1.29, 3.95], [0.59, 1.24, 6.34], [7.21, 1.61, 0.66], [3.35, 1.02, 6.56], [4.99, 5.2, 7.52], [0.12, 10.06, 3.29], [2.16, 6.43, 10.09], [6.59, 9.7, 0.03], [1.52, 0.98, 9.11], [0.7, 9.28, 6.98], [3.18, 8.07, 2.6], [8.59, 6.63, 0.68], [4.42, 10.52, 3.57], [10.47, 2.87, 8.21], [2.54, 5.08, 2.31]], "O": [[9.83, 4.27, 10.32], [10.41, 5.51, 2.81], [5.88, 9.88, 7.77], [2.7, 6.95, 7.25], [4.66, 1.35, 0.88], [8.78, 9.19, 1.53], [7.45, 1.68, 8.69], [1.97, 3.89, 9.17], [7.05, 6.34, 6.16], [7.11, 4.5, 9.93], [5.15, 8.05, 5.96], [2.52, 9.18, 5.13], [3.63, 3.46, 4.01], [5.85, 2.15, 3.24], [8.43, 8.25, 6.68], [9.63, 5.39, 5.64], [1.14, 6.76, 5.05], [3.79, 9.49, 9.8], [9.39, 0.0, 8.19], [3.92, 6.28, 4.65], [0.71, 3.84, 4.5], [7.98, 0.79, 2.93], [10.26, 2.46, 2.8], [2.14, 10.14, 1.09], [0.02, 5.93, 8.39], [6.26, 7.55, 8.62], [8.23, 3.98, 7.55], [4.6, 1.46, 8.98], [1.8, 4.5, 6.83], [5.53, 5.19, 2.54], [9.17, 2.56, 5.27]]}}, "density": {"method": "The volume that VASP's r²SCAN+rVV10 gave after the learned potential's quench.", "known_error": "It was 4% from the measured density (root mean square) in 45 oxide glasses and dense films.", "g_per_cm3": 7.45}, "thermal_conductivity": {"method": "Calculated by the harmonic theory of Allen and Feldman, in r²SCAN+rVV10 without spin, by our plane-wave PAW DFT code. That relaxed the cell's atoms again at its volume, to 0.003 eV/Å, and found its force constants by perturbation theory, at 500 eV and Γ. They were interpolated to 4×4×4 wavevectors, with the long-ranged forces of the Born charges. A mode's diffusivity sums its couplings to the others by the heat flux, and we gave that sum's delta function a Gaussian's standard deviation of 1.4 meV, which is four spacings of the lower half of the modes. The modes have Bose–Einstein statistics, and the structure is frozen at every temperature. Anharmonicity, the long free paths of sound waves, any electrons' heat and a film's interfaces are left out.", "known_error": "It usually reads low, and it failed its check on films. For about 55 bulk oxide glasses at room temperature, it gave a median 0.8 of the measured value, and 0.65 to 1.1 for eight in ten. About a quarter of those were measured as diffusivities, which we multiplied by our own heat capacities. For 19 oxide and nitride films the median was 0.8 too, but that range was 0.5 to 1.6, and it predicted the changes between one laboratory's films no better than assuming none. In–Zn and In–Ga–Zn oxides read 0.45 to 0.75, and no oxide of Hf or Zr could be checked. Other temperatures are nearly unchecked, and the cold values can be much lower still, as Si₃N₄'s was at 100 K.", "at_300_k_w_per_m_k": 0.758, "along_x_y_and_z_at_300_k_w_per_m_k": [0.775, 0.737, 0.763], "by_temperature_w_per_m_k": {"100 K": 0.335, "150 K": 0.478, "200 K": 0.596, "250 K": 0.689, "300 K": 0.758, "400 K": 0.849, "500 K": 0.902, "600 K": 0.934}}, "dielectric_response": {"method": "Perturbation theory in r²SCAN+rVV10 by our DFT code, on a shifted 2×2×2 mesh, with the ions' part from the harmonic modes at Γ. One soft mode can dominate that part in a cell.", "known_error": "These weren't themselves checked against measurements. In 356 oxide cells both constants were a median 2% above those of a method in VASP, whose static constant erred by about 25% against measured oxides. That one was 1.6 to 1.8 times too high for five of nine films with much La or Zr, and only 0.4 to 0.6 of the four highest measured constants, those of Nb₂O₅, SrTa₂O₆, LaLuO₃ and a bismuth borate.", "electronic_dielectric_constant": 4.93, "static_dielectric_constant": 16.9, "mean_born_charges_e": {"Al": 2.86, "Hf": 4.56, "N": -2.99, "O": -2.34}}, "run_times": ["r²SCAN+rVV10 relaxation, perturbation theory with a field and Allen–Feldman sums in our DFT code (98 atoms): 680 s on 16 vCPUs (AMD EPYC)."]}